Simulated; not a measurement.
{"formula": "TaNiAu2", "space_group": "P4mm", "property": "optical response and colour of a metal", "method": {"name": "r²SCAN", "program": "dft", "known_error": "In our tests on 21 metals, its reflectance near 633 nm missed the measured one by 4 percentage points in the median, but by 19 to 28 in copper, TiN and AuAl₂, and in an earlier test by 38 in VN."}, "notes": ["The spectrum is that of independent particles, without local fields or spin–orbit coupling. The free electrons' damping isn't calculated, but taken as 0.1 eV. The transitions between bands are smeared by 0.1 eV, and their lifetimes, which would smooth peaks and dips, are left out.", "A reflectance is a flat surface's at normal incidence, and the colour is that of its mirror reflection in daylight. They and ε are means over polarisations. The film is free-standing and has that mean ε, and the sunlight is AM1.5G. The sphere is far smaller than the wavelength, and a value for a range is a mean over photon energy. The dip is the lowest clear local minimum from 390 to 750 nm, and its place is only rough.", "r²SCAN puts the filled d bands of Au too high, so any transitions from them begin too low, in a true metal by some tenths of an eV.", "The lowest plasmon is taken as the first energy at which ε₁ rises through zero with an ε₂ under 2, or under 5 if that zero is sharp. The strongest peak of energy loss can lie far higher. Over 8 eV ε₁ often grazes zero, so the plasmon can be many eV wide, and another zero could have counted. Its energy hasn't been tested against measurement."], "structure": {"cell": {"a": 2.876, "c": 7.606}, "sites": [["Ta", "1a", 0, 0, 0], ["Ni", "1b", 0.5, 0.5, 0.2163], ["Au", "1a", 0, 0, 0.4459], ["Au", "1b", 0.5, 0.5, 0.7297]], "relaxed_in": "r²SCAN", "starting_structure": "a calculated one from the Alexandria database"}, "values": {"unscreened_plasma_energy_of_free_electrons_eV": 5.51, "least_unscreened_plasma_energy_over_polarisations_eV": 4.8, "polarisation_of_plasmon_and_onset": "across c", "lowest_plasmon_eV": 12.03, "interband_onset_eV": null, "reflectance_percent": {"450 nm": 44, "550 nm": 60, "633 nm": 67, "650 nm": 68}, "permittivity_at_633_nm": {"ε1": -12, "ε2": 19}, "dip_in_reflectance": {"wavelength_nm": 460, "reflectance_percent": 43}, "interband_ε2": {"0.5 eV": 55, "0.75 eV": 56, "1 eV": 48, "1.25 eV": 36, "1.5 eV": 29, "2 eV": 17, "3 eV": 15, "5 eV": 7.6}, "plasmonic_quality_−ε1/ε2_at_633_nm": 0.65, "colour_CIELAB": {"L*": 82, "a*": 2, "b*": 15, "C*": 16}, "sunlight_absorbed_by_an_opaque_piece_percent": 35, "daylight_through_a_10_nm_film_percent": 30, "width_of_hyperbolic_range_eV": 0.0, "absorption_of_a_small_sphere_in_water_um2_per_um3": {"400 to 700 nm": 17, "700 to 1350 nm": 3.9}, "mean_interband_ε2_from_800_to_2500_nm": 45}, "ground_state": {"method": "r²SCAN", "program": "dft", "energy_above_hull_meV_per_atom": 90, "magnetic_order": "none"}, "notes_on_the_results": {"notes": ["The free electrons' plasma energy is 5.51 eV (5.8 across c and 4.8 along c). The plasmon is given for light polarised across c, where the crystal conducts best. That polarisation's ε₁ first rises through zero at 2.70 eV, but with an ε₂ of 11 that is too damped to count as a plasmon. The lowest zero that is sharp, or has little loss, is the plasmon at 12.03 eV.", "Up to 8 eV, the mean ε₂ of the transitions between bands has a local peak of 15 at 3.5 eV. For light polarised across c, the ε₂ of the transitions between bands is already over 1 at 0.3 eV, the lowest energy that is looked at, so no onset is given. A clear window, in which it stays under 1 just above the plasmon, is looked for only where the plasmon lies under 5 eV.", "At 633 nm, by axis, ε is −15 + 20i across c and −7.0 + 16i along c. Depending on the polarisation, it reflects 71% across c and 60% along c, a contrast of 10 points by the unrounded values.", "Between 0.5 and 5 eV, a small sphere of it in water absorbs with its most prominent peak at 2.49 eV, where its cross-section for each volume is 24 μm² per μm³ and ε is −3.6 + 10i for the polarisation that absorbs most. By 5 eV that cross-section has risen further, to 69. The sphere's plasmon needs ε₁ near −3.5 and a small ε₂.", "From 5.67 eV to 6.00 eV, ε₁ is negative for one polarisation and positive for another, and that is the widest of several such stretches. But to count as hyperbolic it has to be larger in size than ε₂ in both, and no such range is 0.05 eV wide. Within that stretch it comes nearest at 5.88 eV, where ε is −1.6 + 7.4i across c and 0.47 + 6.6i along c."]}, "run_times": {"this_property": ["r²SCAN single point with independent-particle optics (4 atoms, 968 k-points, 484-point k-mesh for the optics, 67 bands, k·p interpolation between the k-points): 44 s on 4 vCPUs (AMD EPYC)."]}}